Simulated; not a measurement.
{"molecule": "ZnMe(CH2tBu)", "what": "How methyl(neopentyl)zinc ionises, takes up an electron and breaks into ions, in the gas", "formula": "C6H14Zn", "ligands": {"Me": "methyl", "CH2tBu": "neopentyl"}, "about": "Each species is calculated as one molecule in vacuum, in its lowest form found. Molecules are chosen to fill series, and some have never been made.", "series": ["The ions of ZnMeX, in the gas", "Ions by the loss of Me from ZnMeX, in the gas", "Ions by the loss of X from ZnMeX, in the gas"], "method": {"program": "PySCF 2.15.1, with density fitting. Our own code converges most of its orbitals, by direct minimisation, moves the atoms, and does some of its sums in a faster order.", "structures": "Relaxed in ωB97X-D3(BJ) and def2-TZVP (def2-SVP on C and H past 12 atoms), with core potentials beyond Kr, and with diffuse s and p functions for an anion. Differences of its forces gave the harmonic vibrations. Hirshfeld's charges and spins rest on spherical, spin-restricted Hartree–Fock atoms in their ground configurations, with fractional fillings.", "search": "A neutral's shapes, conformers and spins were searched with the learned potential OrbMol-v2, and then with DFT. Each ion was relaxed in its likely spins, first in def2-SVP, from the neutral's structure, from forms that the potential proposed and, with up to 8 atoms, from stretched and bent ones. It's the lowest form that any start reached, even if its bonds changed. Other isomers weren't searched for, and may lie lower.", "energies": "Differences of single points on those structures, with all electrons and scalar relativity (X2C), in x2c-TZVPPall with diffuse s, p and d functions (on H, x2c-TZVPall with a diffuse s). Each electronic state is the lowest found in ωB97X-D3(BJ), and the other methods start from it. Open shells are unrestricted, and so is a singlet where that was found to lower it. The main method is ωB97M-V, whose VV10 term is added after convergence, and B2GP-PLYP is a double hybrid. Each species has the spin that is lowest in ωB97M-V, unless all three other functionals put another lower. PBE0, and r²SCAN more so, tend to spread a hole or an extra electron too widely, which makes such ions too stable. An anion counts only if it holds its electron, in ωB97M-V and at its own structure, since the energy of one that doesn't depends on the basis.", "shared_terms": "Every method's value includes the same spin–orbit shift, from two-component X2C with Boettger's screening, in a split-valence basis, with 30% exact and 70% non-collinear Slater exchange, whose spin part is scaled where a transition metal's spin would otherwise change. In tests that scaling itself lowered a state by up to 0.14 eV (2% of an ionisation energy), and which states had it isn't recorded. The shift can also miss much of a degenerate level's lowering, which matters most in small radicals of heavy metals. Adiabatic values and thresholds are for 0 K, with the same unscaled zero-point energies. Vertical ones have none. An affinity is positive where the anion lies below the neutral.", "neutrals_whose_search_was_refined_in_PBE0-D3(BJ)_in_dft": ["ZnMe(CH2tBu)", "CH3", "ZnMe", "CH2tBu"]}, "checks_against_measurements": ["On 58 measured vertical ionisation energies of main-group molecules (all closed-shell, and mostly halides, hydrides and organics), ωB97M-V is off by a mean of 0.14 eV (1.3%), which passes the limit of 3% that was set beforehand, as do its trends. Its mean signed error is -0.7%, and its largest is 0.64 eV. Its differences between related molecules are 8% off, and 123 of the 123 that are clearly not zero have the right sign. The other methods' mean errors are PBE0-D3(BJ) 2.6% on 58, r²SCAN-D4 3.9% on 58, B2GP-PLYP-D3(BJ) 1.5% on 58, CCSD(T) 0.8% on 57.", "On 34 measured adiabatic ionisation energies of main-group molecules (mostly small hydrides, halides and alkyls, and none of Ga, In, Sn or Zn), ωB97M-V is off by a mean of 0.16 eV (1.6%), which passes the limit of 3% that was set beforehand, as do its trends. It had no case like this one, so this counts as unchecked.", "On 16 measured thresholds of dissociative ionisation (of halomethanes, three hydrides and three carbonyls), ωB97M-V is off by a mean of 0.25 eV (2.1%), which passes the limit of 3% that was set beforehand, as do its trends. It had no case like this one, so this counts as unchecked.", "Vertical affinities and the other thresholds have no check of their own."], "check_of_the_search": "120 of these molecules, of up to 25 atoms, were drawn at random and calculated again from other starts, with twice the search. Of 63 main-group ones, 59 kept their ionisation energies and adiabatic affinity within 0.05 eV (about 0.5% of an ionisation energy), and in 1 a value changed by over 0.2 eV or only one search found the ion. Of 57 with a transition metal, 54 kept their ionisation energies and adiabatic affinity within 0.05 eV (about 0.5% of an ionisation energy), and in none a value changed by over 0.2 eV or only one search found the ion.", "check_in_a_second_code": "Psi4 1.11 repeated ωB97M-V's single points for 56 small molecules drawn at random, from its own first guess and with no search for the electronic state. Of 99 adiabatic ionisation energies and affinities, 88 agree within 0.02 eV (about 0.2% of an ionisation energy, or 1% of an affinity), and 9 differ by over 0.1 eV. In 8 of those Psi4's total energies are the higher, as they would be if it stopped in a higher state. The median difference is 0.3 meV. ", "ionisation": {"vertical_ionisation_energy": {"eV": {"ωB97M-V": 8.88, "PBE0-D3(BJ)": 8.6, "r²SCAN-D4": 8.5, "B2GP-PLYP-D3(BJ)": 8.77}, "agreement": "They agree on its sign, and span 0.38 eV (4% of ωB97M-V's).", "of_which_eV": {"spin–orbit": 0.0}}, "adiabatic_ionisation_energy": {"eV": {"ωB97M-V": 8.32, "PBE0-D3(BJ)": 8.1, "r²SCAN-D4": 8.02, "B2GP-PLYP-D3(BJ)": 8.25}, "agreement": "They agree on its sign, and span 0.30 eV (4% of ωB97M-V's).", "of_which_eV": {"zero-point": -0.04, "spin–orbit": 0.0}}, "the_ion's_relaxation_from_the_neutral's_structure_in_ωB97M-V_eV": -0.52, "the_orbital_that_is_emptied_in_ωB97M-V": {"percent_on": {"C 2p": 86, "C 2s": 6, "beyond the free atoms' filled and partly filled shells": 4}, "rms_radius_Å": 2.2, "without_that_electron_it_is_a": "doublet"}}, "attachment": {"notes": ["At the neutral's structure, ZnMe(CH2tBu)⁻ isn't bound in these calculations, so no vertical affinity is given.", "No form of ZnMe(CH2tBu)⁻ was found that holds its electron and lies less than 1 eV above ZnMe(CH2tBu), in ωB97X-D3(BJ) and without zero-point energy."]}, "breaking": {"a_threshold_is": "The least energy that an electron has to bring, for two parts at rest in their lowest forms. An ion can appear later than that, since no barrier or rate of breaking is calculated, and attachment happens only at the molecule's resonances, which aren't calculated either. A negative threshold means that the step gives out energy. To break a bond into neutrals or an ion pair, an electron usually has to excite the molecule first, which can take several eV more than the energy given. Only the breaks that are listed were calculated, and another, such as one within a ligand or the loss of H2 or HX, may need less.", "breaks": [{"parts": [{"species": "Zn(CH2tBu)", "name": "(neopentyl)zinc", "spins": {"Zn(CH2tBu)": "doublet", "Zn(CH2tBu)⁺": "singlet", "Zn(CH2tBu)⁻": "singlet"}, "in_ωB97M-V_eV": {"adiabatic ionisation energy": 6.73, "adiabatic electron affinity": 0.85}}, {"species": "CH3", "name": "methyl radical", "spins": {"CH3": "doublet", "CH3⁺": "singlet", "CH3⁻": "singlet"}, "in_ωB97M-V_eV": {"adiabatic ionisation energy": 9.74, "adiabatic electron affinity": 0.05}}], "thresholds": [{"bond dissociation energy at 0 K": "ZnMe(CH2tBu) → Zn(CH2tBu) + CH3", "eV": {"ωB97M-V": 3.14, "PBE0-D3(BJ)": 3.0, "r²SCAN-D4": 2.88, "B2GP-PLYP-D3(BJ)": 3.03}, "agreement": "They agree on its sign, and span 0.26 eV (8% of ωB97M-V's).", "of_which_eV": {"zero-point": -0.17, "spin–orbit": 0.0}}, {"dissociative ionisation": "e⁻ + ZnMe(CH2tBu) → Zn(CH2tBu)⁺ + CH3 + 2 e⁻", "eV": {"ωB97M-V": 9.88, "PBE0-D3(BJ)": 9.71, "r²SCAN-D4": 9.68, "B2GP-PLYP-D3(BJ)": 9.69}, "agreement": "They agree on its sign, and span 0.20 eV (2% of ωB97M-V's).", "of_which_eV": {"zero-point": -0.16, "spin–orbit": 0.0}, "dissociation_energy_of_ZnMe(CH2tBu)⁺_into_these_in_ωB97M-V_eV": 1.56}, {"dissociative ionisation": "e⁻ + ZnMe(CH2tBu) → Zn(CH2tBu) + CH3⁺ + 2 e⁻", "eV": {"ωB97M-V": 12.88, "PBE0-D3(BJ)": 12.99, "r²SCAN-D4": 13.04, "B2GP-PLYP-D3(BJ)": 12.8}, "agreement": "They agree on its sign, and span 0.24 eV (2% of ωB97M-V's).", "of_which_eV": {"zero-point": -0.13, "spin–orbit": 0.0}, "dissociation_energy_of_ZnMe(CH2tBu)⁺_into_these_in_ωB97M-V_eV": 4.56}, {"dissociative attachment": "e⁻ + ZnMe(CH2tBu) → Zn(CH2tBu)⁻ + CH3", "eV": {"ωB97M-V": 2.29, "PBE0-D3(BJ)": 2.22, "r²SCAN-D4": 2.12, "B2GP-PLYP-D3(BJ)": 2.24}, "agreement": "They agree on its sign, and span 0.17 eV (7% of ωB97M-V's).", "of_which_eV": {"zero-point": -0.22, "spin–orbit": 0.0}}, {"dissociative attachment": "e⁻ + ZnMe(CH2tBu) → Zn(CH2tBu) + CH3⁻", "eV": {"ωB97M-V": 3.09, "PBE0-D3(BJ)": 3.07, "r²SCAN-D4": 3.01, "B2GP-PLYP-D3(BJ)": 3.08}, "agreement": "They agree on its sign, and span 0.08 eV (3% of ωB97M-V's).", "of_which_eV": {"zero-point": -0.2, "spin–orbit": 0.0}}, {"ion pair": "e⁻ + ZnMe(CH2tBu) → Zn(CH2tBu)⁺ + CH3⁻ + e⁻", "eV": {"ωB97M-V": 9.82, "PBE0-D3(BJ)": 9.78, "r²SCAN-D4": 9.81, "B2GP-PLYP-D3(BJ)": 9.74}, "agreement": "They agree on its sign, and span 0.08 eV (1% of ωB97M-V's).", "of_which_eV": {"zero-point": -0.19, "spin–orbit": 0.0}}]}, {"parts": [{"species": "ZnMe", "name": "methylzinc", "spins": {"ZnMe": "doublet", "ZnMe⁺": "singlet", "ZnMe⁻": "singlet"}, "in_ωB97M-V_eV": {"adiabatic ionisation energy": 7.25, "adiabatic electron affinity": 0.81}}, {"species": "CH2tBu", "name": "neopentyl radical", "spins": {"CH2tBu": "doublet", "CH2tBu⁺": "singlet", "CH2tBu⁻": "singlet"}, "in_ωB97M-V_eV": {"adiabatic ionisation energy, to CH2tBu⁺ (rearranged)": 6.37, "adiabatic electron affinity": 0.12}, "notes": ["CH2tBu⁺ has 1 stretched or broken C–C bond (2.40 Å) and 1 new C–C contact at a bonding distance (1.57 Å)."]}], "thresholds": [{"bond dissociation energy at 0 K": "ZnMe(CH2tBu) → ZnMe + CH2tBu", "eV": {"ωB97M-V": 3.04, "PBE0-D3(BJ)": 2.88, "r²SCAN-D4": 2.8, "B2GP-PLYP-D3(BJ)": 2.97}, "agreement": "They agree on its sign, and span 0.24 eV (8% of ωB97M-V's).", "of_which_eV": {"zero-point": -0.14, "spin–orbit": 0.0}}, {"dissociative ionisation": "e⁻ + ZnMe(CH2tBu) → ZnMe⁺ + CH2tBu + 2 e⁻", "eV": {"ωB97M-V": 10.29, "PBE0-D3(BJ)": 10.18, "r²SCAN-D4": 10.24, "B2GP-PLYP-D3(BJ)": 10.21}, "agreement": "They agree on its sign, and span 0.11 eV (1% of ωB97M-V's).", "of_which_eV": {"zero-point": -0.1, "spin–orbit": 0.0}, "dissociation_energy_of_ZnMe(CH2tBu)⁺_into_these_in_ωB97M-V_eV": 1.97}, {"dissociative ionisation": "e⁻ + ZnMe(CH2tBu) → ZnMe + CH2tBu⁺ (rearranged) + 2 e⁻", "eV": {"ωB97M-V": 9.4, "PBE0-D3(BJ)": 9.3, "r²SCAN-D4": 9.27, "B2GP-PLYP-D3(BJ)": 9.43}, "agreement": "They agree on its sign, and span 0.16 eV (2% of ωB97M-V's).", "of_which_eV": {"zero-point": -0.09, "spin–orbit": 0.0}, "dissociation_energy_of_ZnMe(CH2tBu)⁺_into_these_in_ωB97M-V_eV": 1.09}, {"dissociative attachment": "e⁻ + ZnMe(CH2tBu) → ZnMe⁻ + CH2tBu", "eV": {"ωB97M-V": 2.23, "PBE0-D3(BJ)": 2.13, "r²SCAN-D4": 2.07, "B2GP-PLYP-D3(BJ)": 2.21}, "agreement": "They agree on its sign, and span 0.16 eV (7% of ωB97M-V's).", "of_which_eV": {"zero-point": -0.19, "spin–orbit": 0.0}}, {"dissociative attachment": "e⁻ + ZnMe(CH2tBu) → ZnMe + CH2tBu⁻", "eV": {"ωB97M-V": 2.92, "PBE0-D3(BJ)": 2.92, "r²SCAN-D4": 2.84, "B2GP-PLYP-D3(BJ)": 2.95}, "agreement": "They agree on its sign, and span 0.11 eV (4% of ωB97M-V's).", "of_which_eV": {"zero-point": -0.18, "spin–orbit": 0.0}}, {"ion pair": "e⁻ + ZnMe(CH2tBu) → ZnMe⁻ + CH2tBu⁺ (rearranged) + e⁻", "eV": {"ωB97M-V": 8.59, "PBE0-D3(BJ)": 8.55, "r²SCAN-D4": 8.54, "B2GP-PLYP-D3(BJ)": 8.67}, "agreement": "They agree on its sign, and span 0.13 eV (2% of ωB97M-V's).", "of_which_eV": {"zero-point": -0.14, "spin–orbit": 0.0}}]}], "notes": ["In ωB97M-V the lowest dissociative ionisation here is e⁻ + ZnMe(CH2tBu) → ZnMe + CH2tBu⁺ (rearranged) + 2 e⁻, at 9.40 eV. It's the lowest in the other methods too.", "Of the thresholds given, the lowest whose ion keeps its own bonds is e⁻ + ZnMe(CH2tBu) → Zn(CH2tBu)⁺ + CH3 + 2 e⁻, at 9.88 eV.", "In ωB97M-V the lowest dissociative attachment here is e⁻ + ZnMe(CH2tBu) → ZnMe⁻ + CH2tBu, at 2.23 eV. It's the lowest in the other methods too."]}, "structures": [{"species": "ZnMe(CH2tBu)", "spin": "singlet", "in_ωB97X-D3(BJ)": {"parts": [{"part": "Zn", "count": 1, "Hirshfeld_charge_e": 0.47}, {"part": "Me", "count": 1, "distances_Å": {"Zn–C": 1.945}, "Hirshfeld_charge_e": -0.24}, {"part": "CH2tBu", "count": 1, "distances_Å": {"Zn–C": 1.955}, "Hirshfeld_charge_e": -0.22}], "angles_degrees": {"C–Zn–C": [180]}, "zero_point_energy_eV": 5.031, "atoms_Å": "Zn 0.000 0.000 0.000; C -1.632 -1.016 -0.297; H -2.503 -0.350 -0.419; H -1.849 -1.690 0.550; H -1.561 -1.638 -1.205; C 2.824 3.255 0.138; C 1.500 2.515 -0.116; C 0.388 3.182 0.708; C 1.150 2.615 -1.609; C 1.635 1.031 0.291; H 2.753 4.319 -0.145; H 3.102 3.205 1.204; H 3.643 2.803 -0.444; H 0.292 4.253 0.463; H 0.594 3.099 1.788; H -0.592 2.710 0.516; H 1.082 3.666 -1.937; H 1.914 2.116 -2.227; H 0.178 2.138 -1.826; H 1.927 0.967 1.356; H 2.466 0.569 -0.274"}}, {"species": "ZnMe(CH2tBu)⁺", "spin": "doublet", "⟨S²⟩_in_ωB97M-V": 0.76, "starts_relaxed": {"by the learned potential": 22, "by DFT": 2}, "in_ωB97X-D3(BJ)": {"parts": [{"part": "Zn", "count": 1, "Hirshfeld_charge_e": 0.59, "Hirshfeld_spin": 0.11}, {"part": "Me", "count": 1, "distances_Å": {"Zn–C": 1.952}, "Hirshfeld_charge_e": 0.0, "Hirshfeld_spin": 0.19}, {"part": "CH2tBu", "count": 1, "distances_Å": {"Zn–C": 2.137}, "Hirshfeld_charge_e": 0.41, "Hirshfeld_spin": 0.7}], "angles_degrees": {"C–Zn–C": [175]}, "zero_point_energy_eV": 4.986, "atoms_Å": "Zn 0.000 0.000 0.000; C 1.032 0.214 1.643; H 1.469 1.223 1.633; H 1.815 -0.556 1.654; H 0.341 0.090 2.489; C -0.711 2.055 -2.141; C -1.736 0.926 -1.951; C -2.677 1.225 -0.774; C -2.577 0.760 -3.260; C -1.068 -0.413 -1.804; H -1.222 3.003 -2.364; H -0.114 2.234 -1.225; H -0.015 1.839 -2.967; H -3.242 2.150 -0.960; H -2.122 1.389 0.172; H -3.398 0.410 -0.611; H -3.100 1.714 -3.435; H -1.937 0.549 -4.129; H -3.328 -0.037 -3.160; H -0.241 -0.666 -2.486; H -1.680 -1.273 -1.491"}}], "run_times": ["ωB97X-D3(BJ) relaxations of a neutral species, with its vibrations, and its single points in four functionals and with spin–orbit coupling, and its ions at that structure, its Hartree–Fock orbitals and its dipole in small fields, in PySCF, 2 runs (17 to 21 atoms): 675 to 845 s each on 8 vCPUs (AMD EPYC).", "search over the ions' shapes, conformers and spins, with the learned potential OrbMol-v2, 5 runs (4 to 21 atoms): 16 to 210 s each on 4 vCPUs (AMD EPYC, Intel Xeon).", "ωB97X-D3(BJ) relaxations of a cation, with its vibrations, and its single points in four functionals and with spin–orbit coupling, in PySCF, 2 runs (17 to 21 atoms): 384 to 1,083 s each on 8 vCPUs (AMD EPYC, Intel Xeon).", "ωB97X-D3(BJ) relaxations of an anion, in PySCF (21 atoms): 405 s on 8 vCPUs (AMD EPYC).", "search over shapes, conformers and spins, with the learned potential OrbMol-v2 (17 atoms): 23 s on 4 vCPUs (AMD EPYC).", "ωB97X-D3(BJ) relaxations of an anion, with its vibrations, and its single points in four functionals and with spin–orbit coupling, in PySCF (17 atoms): 461 s on 8 vCPUs (AMD EPYC).", "ωB97X-D3(BJ) relaxations of a neutral species, with its vibrations, and its single points in four functionals and with spin–orbit coupling, and its ions at that structure, its Hartree–Fock orbitals and its dipole in small fields, in PySCF, 3 runs (4 to 16 atoms): 35 to 777 s each on 4 vCPUs (AMD EPYC).", "ωB97X-D3(BJ) relaxations of a cation, with its vibrations, and its single points in four functionals and with spin–orbit coupling, in PySCF, 3 runs (4 to 16 atoms): 17 to 283 s each on 4 vCPUs (AMD EPYC).", "ωB97X-D3(BJ) relaxations of an anion, with its vibrations, and its single points in four functionals and with spin–orbit coupling, in PySCF, 3 runs (4 to 16 atoms): 29 to 432 s each on 4 vCPUs (AMD EPYC)."]}